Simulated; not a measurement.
{"formula": "KOH", "space_group": "Cmc2_1", "property": "Bader charges", "method": {"name": "r²SCAN, with Bader's analysis of the density", "program": "our DFT code", "known_error": "In our tests on over 100 crystals, our DFT code's and VASP's mean charges of an element differed by 0.01 e in the median, and by about 0.3 e at most, in perchlorates, where our DFT code's match a calculation with all the electrons."}, "notes": ["A Bader charge is not an oxidation state: in a salt it's usually smaller, and in an alloy it also counts how the atoms share the space.", "Our own script averages the atoms' charges, and gives any maximum of the density on a bond between two like atoms of a non-metal or metalloid to those atoms.", "The remaining notes are on the crystal's structure and ground state.", "The gap in r²SCAN is typically 20 to 30% too narrow, by our tests."], "values": {"mean_charges_e": {"K": 0.84, "O": -1.37, "H": 0.53}, "mean_basin_volumes_Å3": {"K": 19.7, "O": 19.0, "H": 2.1}}, "structure": {"cell": {"a": 3.922, "b": 10.479, "c": 3.966}, "sites": [["K", "4a", 0, 0.1398, 0], ["O", "4a", 0, 0.3945, 0.0205], ["H", "4a", 0, 0.4659, 0.864]], "relaxed_in": "r²SCAN", "starting_structure": "a calculated one from the Alexandria database"}, "ground_state": {"method": "r²SCAN", "program": "our DFT code", "energy_above_hull_meV_per_atom": 0, "magnetic_order": "none"}, "run_times": {"this_property": ["Our DFT code, r²SCAN single point with Bader charges (6 atoms, 480 k-points): 6 s on 4 vCPUs (Intel Xeon)."]}}